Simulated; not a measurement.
{"formula": "CaNi(CO3)2", "space_group": "R-3", "property": "electronic permittivity and Born charges", "method": {"name": "HSE06 perturbation theory, with the ions held, on the structure from r²SCAN+U (U = 2.4 eV on Ni), in its magnetic order", "program": "dft", "known_error": "In our tests of HSE06 on 15 magnetic insulators, beside four in which it gave no value or didn't finish, the electronic permittivity was typically 6% from the measured one, and no crystal's mean error was much over 10%, except in two compounds of Eu, whose values were 20 and 51% too high."}, "notes": ["The indices and the reflectance, at normal incidence, hold well below the gap and above the vibrations, and the polarisability is by Clausius and Mossotti's relation. A single permittivity is a mean over directions, and the single index and the reflectance follow from the mean electronic permittivity. The principal indices are listed lowest first, and the birefringence is their spread.", "Tensors have x along a and y in the plane of a and b, and a Born tensor is that of the atom at its site's listed position, with a row for each direction of the field.", "The structure's stability wasn't tested in HSE06.", "The remaining notes are on the crystal's structure and ground state.", "In our tests on oxides of divalent Mn or Ni, the gap in r²SCAN with a U was mostly too narrow, by up to 1.8 eV.", "r²SCAN+U can choose the wrong magnetic order, or give one to a crystal that really has none."], "caution": "The crystal's structure or ground state is in some doubt; see the notes after the results.", "structure": {"cell": {"a": 4.787, "c": 15.904}, "sites": [["Ca", "3a", 0, 0, 0], ["Ni", "3b", 0, 0, 0.5], ["C", "6c", 0, 0, 0.2412], ["O", "18f", 0.0294, 0.282, 0.2428]], "relaxed_in": "r²SCAN+U (U = 2.4 eV on Ni)", "starting_structure": "a calculated one from the Alexandria database"}, "values": {"electronic_permittivity": 2.9, "refractive_index": 1.7, "principal_refractive_indices": [1.563, 1.771, 1.771], "birefringence": 0.207, "reflectance_below_the_gap": 0.068, "electronic_polarisability_Å3_per_formula_unit": 9.76, "electronic_permittivity_tensor": [[3.14, 0, 0], [0, 3.14, 0], [0, 0, 2.44]], "born_charges_e": [{"site": "Ca", "mean": 2.51, "tensor": [[2.45, 0.17, 0], [-0.17, 2.45, 0], [0, 0, 2.61]]}, {"site": "Ni", "mean": 2.21, "tensor": [[2.37, -0.21, 0], [0.21, 2.37, 0], [0, 0, 1.9]]}, {"site": "C", "mean": 2.38, "tensor": [[3.38, 0.21, 0], [-0.21, 3.38, 0], [0, 0, 0.4]]}, {"site": "O", "mean": -1.58, "tensor": [[-1.42, 0.44, 0.21], [0.57, -2.44, 0.11], [0.17, 0.1, -0.89]]}]}, "ground_state": {"method": "r²SCAN+U", "program": "dft", "energy_above_hull_meV_per_atom": 3, "magnetic_order": "ferromagnetic", "kind_of_order_is_decided_in_this_method": false}, "notes_on_the_results": {"notes": ["The remaining notes are on the crystal's structure and ground state.", "The magnetic order is undecided, since the lowest states are too close to rank with confidence.", "The gap depends on the order: in r²SCAN+U and on the same k-points, another state, with opposed spins and no net moment, has a gap that is 0.10 eV wider."]}, "run_times": {"this_property": ["HSE06 single point (10 atoms, 25 k-points, spin-polarised): 8 s on 16 vCPUs (AMD EPYC).", "HSE06 DFPT permittivity and Born charges with their ground state (10 atoms, 25 k-points, 72-point k-mesh for the field's response in a reduced basis, 256-point k-mesh for the sum of the electric susceptibility, 3×3×3 k-mesh for the exact exchange in that response, spin-polarised): 31 min on 32 vCPUs (Intel Xeon).", "Together these used 16 vCPU-hours."]}}